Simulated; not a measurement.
{"material": "amorphous Al₆₁Sr₃₉ oxide", "family": "silicate glasses and oxynitrides", "design": {"base": "Al", "second": "Sr", "second_percent": 39, "third": null, "third_percent": 0, "fourth": null, "fourth_percent": 0, "nitrogen": 0}, "nominal_atomic_percent": {"Al": 26.46, "O": 56.62, "Sr": 16.92}, "method": "One cell of this glass, which learned potentials quenched from the melt and DFT then relaxed. One cell's values scatter about the glass's. Springs kept the hot anions from pairing. So fast a quench leaves more disorder than a real glass has, and the composition may really crystallise or unmix. VASP then calculated the cells in r²SCAN+rVV10 at one k-point, without spin. A cell counts as relaxed if no force is over 0.15 eV/Å. A learned potential proposes how the ions follow a strain or a field, and directions in which it slides are pinned. That can leave one cell's modulus a fifth too high. The moduli are Voigt's averages, an upper bound. Neighbours are counted within 1.32 times the cation's usual distance to its three nearest anions, and their means are over the cations. The mean bond length averages each kind of bond's median. The formation energy is from the elements' crystals and molecules, whose runs had their own cutoff and k-meshes, with no correction. The electrons' responses are plain r²SCAN's. The spectrum is of independent electrons on a finer mesh, with the empty bands raised by HSE06's shift. Tauc's line is fitted where α is 30,000 to 200,000 per cm, and no gap is given where it ends well below the cells' lowest transitions. The index is at 633 nm, from ε∞ in a finite field, with that spectrum's dispersion.", "check_against_measurements": {"summary": "Against measurements on dense films and bulk glasses of oxides and oxynitrides, this method's mean error, and its root-mean-square error in a change, were: density 1% low and 5% (45 cases); Young's modulus 18% low and 21% (29 cases); index 1% high and 3% (34 cases); dielectric constant κ 3% low and 37% (76 cases); Tauc gap 13% low and 23% (31 cases, and 1 with no value). Over amorphous materials of all sorts, they were 1% high and 2% for 50 bond lengths, and 1% high and 13% for 53 coordination numbers. No formation energy or thermal conductivity was compared.", "properties": {"density": {"bar": "met", "least_change_taken_as_resolved": "12%"}, "Young's modulus": {"bar": "missed, with an error in a change of 21% (23% among films), against a bar of 11% and 64% for predicting no change", "least_change_taken_as_resolved": "26%"}, "refractive index": {"bar": "missed, with an error in a change of 4.1% among films, against a bar of 3.5% and 19% for predicting no change", "least_change_taken_as_resolved": "7%"}, "dielectric constant κ": {"bar": "missed, with an error in a change of 37% (45% among films), against a bar of 15% and 90% for predicting no change", "least_change_taken_as_resolved": "45%"}, "Tauc gap": {"bar": "missed, with an error in a change of 23%, against a bar of 9% and 39% for predicting no change", "least_change_taken_as_resolved": "26%"}, "mean bond length": {"bar": "missed, with an error in a change of 2.7% among films, against a bar of 2% and 22% for predicting no change", "least_change_taken_as_resolved": "4%"}, "mean coordination number": {"bar": "missed, with an error in a change of 13% (15% among films), against a bar of 10% and 69% for predicting no change", "least_change_taken_as_resolved": "17%"}}}, "atoms_in_the_cell": {"Al": 26, "O": 56, "Sr": 17}, "density_g_per_cm3": 3.602, "youngs_modulus_gpa": 100.734, "mean_coordination": 5.14, "mean_bond_length_angstrom": 2.208, "formation_energy_ev_per_atom": -3.261, "static_dielectric_constant": 10.065, "refractive_index": 1.68, "tauc_gap_ev": 5.338, "bulk_modulus_gpa": 75.655, "shear_modulus_gpa": 39.408, "electronic_dielectric_constant": 2.769, "hse06_gap_between_levels_at_gamma_ev": 4.837, "failures": [], "structure_from_the_learned_potential": {"cubic_cell_side_angstrom": 11.259, "positions_angstrom": {"Al": [[7.539, 6.717, 7.938], [7.69, 11.215, 6.358], [5.919, 2.459, 5.735], [5.92, 5.158, 4.268], [4.434, 6.445, 6.405], [3.671, 1.97, 4.71], [10.909, 10.925, 0.071], [4.931, 10.662, 10.807], [3.203, 9.004, 1.523], [7.602, 6.974, 11.119], [1.487, 0.181, 5.325], [3.732, 4.05, 2.29], [9.901, 3.232, 1.77], [2.03, 8.604, 6.945], [6.58, 9.762, 1.772], [3.627, 3.532, 7.854], [0.579, 2.411, 7.331], [0.299, 7.031, 4.713], [0.396, 9.696, 2.846], [4.553, 2.351, 10.89], [3.05, 6.543, 3.601], [1.339, 8.161, 10.33], [9.535, 3.96, 8.389], [7.723, 0.913, 0.179], [10.504, 5.825, 10.863], [9.476, 0.997, 8.893]], "O": [[8.722, 10.53, 5.167], [2.961, 3.074, 3.566], [6.067, 6.806, 6.94], [10.519, 10.406, 1.697], [10.64, 3.695, 7.02], [1.925, 3.16, 8.251], [4.658, 3.04, 9.23], [0.221, 9.544, 10.329], [10.334, 4.825, 1.058], [7.4, 0.059, 1.746], [5.364, 1.687, 4.275], [4.384, 10.044, 9.271], [8.599, 11.074, 7.916], [1.148, 1.854, 5.776], [3.636, 5.281, 7.495], [6.242, 2.197, 0.109], [7.211, 1.648, 6.488], [8.646, 7.994, 7.48], [6.323, 4.097, 5.535], [9.153, 3.206, 3.389], [3.102, 5.631, 2.14], [11.109, 1.084, 8.225], [6.332, 9.046, 3.315], [9.321, 7.083, 10.923], [0.6, 7.792, 6.289], [0.254, 2.585, 2.068], [3.831, 0.774, 10.872], [1.936, 8.172, 8.64], [10.303, 5.855, 4.59], [7.097, 5.573, 0.684], [7.192, 8.438, 0.744], [6.644, 11.033, 10.434], [1.77, 10.337, 6.698], [3.593, 8.004, 6.47], [6.842, 7.066, 9.541], [0.793, 6.519, 10.477], [8.754, 2.251, 0.878], [11.204, 8.099, 3.366], [7.281, 6.171, 3.916], [5.382, 4.373, 2.8], [8.714, 2.555, 9.016], [1.738, 6.059, 4.582], [2.855, 8.309, 11.225], [2.973, 0.402, 4.446], [6.192, 10.315, 6.435], [0.855, 0.902, 11.073], [3.533, 8.12, 3.012], [3.508, 3.185, 0.769], [0.274, 10.753, 4.29], [9.335, 0.204, 10.523], [10.597, 4.616, 9.581], [1.916, 10.017, 2.043], [8.261, 5.096, 7.981], [4.208, 2.459, 6.462], [4.491, 6.128, 4.663], [4.817, 9.84, 1.126]], "Sr": [[0.632, 3.828, 4.146], [8.707, 4.419, 5.457], [5.684, 0.564, 8.272], [7.424, 8.311, 5.294], [6.842, 2.563, 2.476], [8.467, 9.289, 9.674], [9.439, 0.557, 3.285], [10.374, 9.728, 6.664], [1.004, 5.78, 7.987], [9.27, 6.565, 2.498], [4.511, 9.805, 4.726], [5.607, 6.89, 2.073], [2.215, 1.103, 1.867], [1.035, 3.292, 10.991], [7.002, 4.076, 10.067], [4.408, 7.77, 9.125], [2.01, 11.103, 9.247]]}}, "structure_relaxed_by_dft": {"cubic_cell_side_angstrom": 11.249, "positions_angstrom": {"Al": [[7.503, 6.689, 7.97], [7.69, 11.193, 6.338], [5.918, 2.439, 5.705], [5.903, 5.153, 4.253], [4.416, 6.412, 6.4], [3.66, 1.965, 4.688], [10.899, 10.919, 0.059], [4.93, 10.651, 10.815], [3.203, 9.006, 1.526], [7.613, 6.982, 11.145], [1.484, 0.177, 5.295], [3.712, 4.063, 2.275], [9.883, 3.241, 1.742], [2.023, 8.593, 6.925], [6.595, 9.775, 1.798], [3.618, 3.492, 7.836], [0.572, 2.381, 7.304], [0.284, 7.024, 4.711], [0.384, 9.688, 2.825], [4.529, 2.346, 10.881], [3.031, 6.549, 3.605], [1.349, 8.162, 10.311], [9.525, 3.955, 8.364], [7.727, 0.908, 0.189], [10.512, 5.834, 10.847], [9.468, 0.98, 8.88]], "O": [[8.738, 10.473, 5.18], [2.947, 3.075, 3.545], [6.036, 6.783, 6.968], [10.496, 10.418, 1.687], [10.643, 3.689, 7.01], [1.919, 3.107, 8.232], [4.638, 2.988, 9.21], [0.221, 9.54, 10.31], [10.339, 4.834, 1.054], [7.423, 0.084, 1.774], [5.35, 1.684, 4.241], [4.407, 10.084, 9.25], [8.549, 11.062, 7.925], [1.143, 1.851, 5.741], [3.598, 5.233, 7.455], [6.215, 2.174, 0.115], [7.258, 1.648, 6.401], [8.605, 7.979, 7.513], [6.304, 4.082, 5.509], [9.133, 3.197, 3.363], [3.077, 5.644, 2.137], [11.083, 1.037, 8.17], [6.331, 9.05, 3.338], [9.326, 7.09, 10.897], [0.584, 7.783, 6.287], [0.239, 2.578, 2.041], [3.817, 0.761, 10.928], [1.943, 8.193, 8.625], [10.275, 5.849, 4.598], [7.18, 5.591, 0.784], [7.217, 8.45, 0.773], [6.651, 11.011, 10.463], [1.759, 10.318, 6.66], [3.581, 7.975, 6.463], [6.82, 7.04, 9.582], [0.81, 6.514, 10.44], [8.715, 2.331, 0.794], [11.193, 8.09, 3.357], [7.265, 6.17, 3.928], [5.366, 4.387, 2.773], [8.712, 2.537, 8.974], [1.726, 6.049, 4.593], [2.868, 8.331, 11.202], [2.968, 0.396, 4.411], [6.184, 10.318, 6.439], [0.845, 0.913, 11.035], [3.517, 8.128, 3.022], [3.487, 3.203, 0.753], [0.271, 10.748, 4.26], [9.326, 0.214, 10.518], [10.567, 4.611, 9.576], [1.898, 10.011, 2.012], [8.237, 5.078, 7.982], [4.209, 2.44, 6.438], [4.48, 6.127, 4.651], [4.83, 9.818, 1.143]], "Sr": [[0.623, 3.833, 4.124], [8.686, 4.399, 5.453], [5.767, 0.608, 8.303], [7.419, 8.285, 5.316], [6.833, 2.572, 2.475], [8.438, 9.276, 9.682], [9.442, 0.562, 3.328], [10.369, 9.717, 6.721], [1.018, 5.757, 7.959], [9.236, 6.55, 2.506], [4.515, 9.808, 4.756], [5.595, 6.924, 2.086], [2.197, 1.106, 1.856], [1.043, 3.298, 10.965], [7.151, 4.03, 10.213], [4.413, 7.801, 9.094], [2.033, 11.094, 9.231]]}}, "run_times": ["melt and quench on the learned potential PET-MAD-S 1.6 (with VASP's single points, to correct its pressure), 6 runs (97 to 99 atoms): 4,377 to 9,338 s each on 4 vCPUs (AMD EPYC, Intel Xeon).", "r²SCAN+rVV10 relaxation in VASP, 6 runs (97 to 99 atoms): 189 to 1,262 s each on 16 vCPUs (AMD EPYC, Intel Xeon).", "r²SCAN response to a field in VASP, 4 runs (97 to 99 atoms): 891 to 1,604 s each on 16 vCPUs (AMD EPYC, Intel Xeon).", "r²SCAN+rVV10 force constants in VASP, 4 runs (97 to 99 atoms): 575 to 1,040 s each on 16 vCPUs (AMD EPYC, Intel Xeon).", "r²SCAN+rVV10 elastic constants in VASP, 6 runs (97 to 99 atoms): 703 to 1,430 s each on 16 vCPUs (AMD EPYC).", "HSE06 levels in VASP, 4 runs (97 to 99 atoms): 146 to 243 s each on 16 vCPUs (AMD EPYC, Intel Xeon).", "r²SCAN optical spectrum in VASP, 4 runs (97 to 99 atoms): 441 to 863 s each on 16 vCPUs (AMD EPYC, Intel Xeon)."]}